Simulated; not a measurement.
{"formula": "In7SnBi2", "space_group": "P-1", "property": "electric field gradients and quadrupole couplings", "method": {"name": "r²SCAN+rVV10", "program": "dft", "known_error": "In our tests on 74 crystals, 83 quadrupole couplings of various elements lay typically 10% from the measured ones, and within 25% four times in five, though small ones can be far off."}, "notes": ["The gradients are for atoms at rest. Vzz is the tensor's principal value of largest size. A coupling is the size of eQVzz/h, for the isotope's tabulated quadrupole moment Q (Stone, IAEA, INDC(NDS)-0833, 2021, and for Bi arXiv:2503.19488). A site's number counts its element's sites in the structure's order. The gradients are calculated with harder PAW data than usual, which can change the gradients at elements other than Bi by about a tenth.", "Spin–orbit coupling is left out, which can move the gradients at and beside In, Sn and Bi. In our tests it moved some heavy elements' by next to nothing, and Bi's in Bi₂Se₃ by over half."], "caution": "The crystal's structure or ground state is in some doubt; see the notes after the results.", "values": {"sites": {"In1": {"Vzz_1e21_V_per_m2": -9.56, "asymmetry": 0.35, "isotope": "115In", "quadrupole_coupling_size_MHz": 178, "highest_NQR_line_MHz": 29.4}, "In2": {"Vzz_1e21_V_per_m2": -8.19, "asymmetry": 0.17, "isotope": "115In", "quadrupole_coupling_size_MHz": 153, "highest_NQR_line_MHz": 25.4}, "In3": {"Vzz_1e21_V_per_m2": -5.52, "asymmetry": 0.04, "isotope": "115In", "quadrupole_coupling_size_MHz": 103, "highest_NQR_line_MHz": 17.2}, "In4": {"Vzz_1e21_V_per_m2": -10.2, "asymmetry": 0.1, "isotope": "115In", "quadrupole_coupling_size_MHz": 190, "highest_NQR_line_MHz": 31.6}, "Sn": {"Vzz_1e21_V_per_m2": -6.46, "asymmetry": 0.74}, "Bi": {"Vzz_1e21_V_per_m2": -24.3, "asymmetry": 0.58, "Vzz_axis": "at 13° to its shortest bond (to In)", "isotope": "209Bi", "quadrupole_coupling_size_MHz": 247, "highest_NQR_line_MHz": 40.1}}}, "structure": {"cell": {"a": 4.418, "b": 6.633, "c": 10.012, "alpha": 94.06, "beta": 76.34, "gamma": 78.18}, "sites": [["In", "1a", 0, 0, 0], ["In", "2i", 0.035, 0.5965, 0.8049], ["In", "2i", 0.4718, 0.1132, 0.2891], ["In", "2i", 0.5014, 0.2967, 0.9097], ["Sn", "1h", 0.5, 0.5, 0.5], ["Bi", "2i", 0.016, 0.1973, 0.6101]], "relaxed_in": "r²SCAN+rVV10", "starting_structure": "a calculated one from the Alexandria database"}, "ground_state": {"method": "r²SCAN+rVV10", "program": "dft", "energy_above_hull_meV_per_atom": 40, "magnetic_order": "none"}, "notes_on_the_results": {"notes": ["By Löwdin's projections, Bi's p orbital along the axis of Vzz holds 1.09 electrons, and the two across it 0.99 each on average. These counts move charge from anions to cations, so they compare only between sites with like neighbours, and to about 0.03 electron. In our tests an imbalance of under 0.2 electron followed the gradient poorly.", "At In1, In2, In3, In4 and Sn, a coarser mesh of k-points may change the gradient by up to a quarter, or by 0.04 × 10²¹ V/m² where it is small.", "The remaining notes are on the crystal's structure and ground state.", "The crystal's relaxation moved far from the starting structure."]}, "run_times": {"this_property": ["r²SCAN+rVV10 single point with electric field gradients (10 atoms, 1,596 k-points, 800 eV cutoff): 2.2 min on 32 vCPUs (AMD EPYC).", "r²SCAN+rVV10 single point with electric field gradients (10 atoms, 768 k-points, 800 eV cutoff): 1.8 min on 16 vCPUs (AMD EPYC).", "r²SCAN+rVV10 single point (10 atoms, 352 k-points): 30 s on 16 vCPUs (AMD EPYC).", "Together these used 1.8 vCPU-hours."]}}